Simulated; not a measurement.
{"formula": "Zn3In2S6", "space_group": "P3m1", "property": "relaxed structure and ground state", "method": {"name": "r²SCAN0", "program": "dft", "in_general": "The crystal is relaxed with density functional theory in a plane-wave PAW code, using r²SCAN0, a hybrid of r²SCAN with a quarter of exact exchange, with spin. DFT starts from a learned potential's guess (PET-MAD or PET-OMat) where that lies near the starting structure, and from the starting structure too where the guess goes far. A few collinear magnetic orders are tried wherever a moment survives, and the relaxation keeps the starting symmetry unless such an order lowers it. All this is at 0 K, for perfectly ordered crystals, without zero-point energy, spin–orbit coupling, a Hubbard U or long-range dispersion forces. Here r²SCAN relaxes each crystal first and searches its magnetic orders. r²SCAN0 then relaxes it again on a coarser k-mesh, and its energy is corrected to the usual mesh by the change that r²SCAN shows between the two. In HSE06, where we tested it, that leaves an error of about 2 meV per atom in an insulator, and up to 20 in a metal. Where both functionals give a crystal no moments and a gap of over 0.15 eV, and r²SCAN shows that the coarser mesh displaces its structure, that is corrected in the same way."}, "structure": {"cell": {"a": 3.876, "c": 18.124}, "sites": [["Zn", "1a", 0, 0, 0], ["Zn", "1a", 0, 0, 0.4207], ["Zn", "1b", "1/3", "2/3", 0.5882], ["In", "1b", "1/3", "2/3", 0.1848], ["In", "1c", "2/3", "1/3", 0.7956], ["S", "1a", 0, 0, 0.2366], ["S", "1a", 0, 0, 0.5562], ["S", "1a", 0, 0, 0.8761], ["S", "1b", "1/3", "2/3", 0.047], ["S", "1b", "1/3", "2/3", 0.3837], ["S", "1b", "1/3", "2/3", 0.7249]], "relaxed_in": "r²SCAN0", "starting_structure": "a calculated one from the Materials Project", "before_relaxation": {"space_group": "P3m1", "cell": {"a": 3.906, "c": 18.784}, "sites": [["Zn", "1a", 0, 0, 0], ["Zn", "1a", 0, 0, 0.4266], ["Zn", "1b", "1/3", "2/3", 0.5981], ["In", "1b", "1/3", "2/3", 0.1764], ["In", "1c", "2/3", "1/3", 0.8028], ["S", "1a", 0, 0, 0.2313], ["S", "1a", 0, 0, 0.5636], ["S", "1a", 0, 0, 0.8804], ["S", "1b", "1/3", "2/3", 0.0429], ["S", "1b", "1/3", "2/3", 0.3894], ["S", "1b", "1/3", "2/3", 0.7323]]}}, "values": {"volume_Å3_per_atom": 21.44, "density_g_per_cm3": 4.35, "formation_energy_eV_per_atom": -0.893, "band_gap_eV": 1.63, "least_direct_gap_eV": 1.63, "magnetic_order": "none"}, "notes_on_the_results": {"notes": ["Relaxed Zn₃In₂S₆: space group P3m1, 11 atoms in the primitive cell, 21.44 Å³ per atom, 4.35 g/cm³", "Neighbours: Zn1, Zn2 and Zn3 have 4 S at 2.25 to 2.48 Å [ZnS₄ tetrahedron, angles 105 to 114°]. In1 has 4 S (3 at 2.43 and 1 at 2.50 Å) [InS₄ tetrahedron, angles 106 to 113°]. In2 has 6 S (3 at 2.58 and 3 at 2.67 Å) [InS₆ octahedron, angles 85 to 97°]. S1 has 3 In at 2.43 Å. S2 has 4 Zn (3 at 2.31 and 1 at 2.46 Å). S3 and S6 have 1 Zn at 2.25 to 2.48 Å and 3 In at 2.58 to 2.67 Å. S4 has 3 Zn at 2.39 Å and 1 In at 2.50 Å. S5 has 3 Zn at 2.34 Å. The shortest Zn–Zn distance is 3.77 Å and In–In 3.88 Å.", "The strongest bonds, judged by their lengths, form layers, and the shortest contact between those is Zn–S at 3.34 Å.", "DFT ends in this structure both from the starting structure and from a learned potential's guess.", "Formation energy: −0.893 eV per atom, from hcp Zn (space group P6_3/mmc), tetragonal In (space group I4/mmm) and orthorhombic S₈ (space group Fddd).", "Magnetism: no moments.", "r²SCAN had relaxed the crystal to 21.59 Å³ per atom.", "Band gap (r²SCAN0): 1.63 eV, direct, at Γ. On this structure r²SCAN's gap is 0.36 eV, and direct."]}, "run_times": {"this_calculation": ["r²SCAN single point, 8 runs (11 atoms): from 6 s (36 k-points) to 21 s (200 k-points) on 4 vCPUs (Intel Xeon), summing to 2.0 min.", "r²SCAN relaxation, 2 runs (11 atoms): 9 s (144 k-points, 7 steps) and 20 s (200 k-points, 2 steps) on 16 vCPUs.", "r²SCAN relaxation (11 atoms, 98 k-points, 7 steps): 28 s on 4 vCPUs (Intel Xeon).", "r²SCAN0 relaxation (11 atoms, 36 k-points, 8 steps): 78 s on 16 vCPUs (AMD EPYC).", "r²SCAN single point with band energies (11 atoms, 144 k-points, bands at 79 k-points): 11 s on 16 vCPUs (AMD EPYC).", "r²SCAN single point with band energies (11 atoms, 144 k-points, bands at 12 k-points): 14 s on 4 vCPUs (Intel Xeon).", "r²SCAN0 single point (11 atoms, 98 k-points): 42 s on 16 vCPUs (Intel Xeon).", "Together these used 53 vCPU-minutes."]}}